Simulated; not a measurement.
{"formula": "RbCrV2O7", "space_group": "P2/c", "property": "magnetocrystalline anisotropy and orbital moments", "method": {"name": "r²SCAN with spin–orbit coupling, in the projected form, by second variation, without the spins' canting", "program": "dft", "known_error": "On insulators with first-row d³ or high-spin d⁵ ions in our tests, it missed the measured anisotropy by up to 0.35 meV per magnetic atom. On eight of those in the DFT code, second variation missed by up to 0.13 meV, which was half of that crystal's measured value, and gave the wrong sign for one with a tiny anisotropy. r²SCAN has no unique form for spins that can tilt. On 60 random magnets with small cells, in the DFT code but with older PAW data and coarser k-meshes, the spin–orbit part in its multicollinear form, which we trust less, differed from the projected form's by a median of 21%, and had the other sign for 6."}, "notes": ["These values belong to the calculated collinear order, which may well not be the real one, and another order would have others.", "The anisotropy is for 0 K, and includes the dipolar energy. We haven't tested the orbital moments against measurements.", "The remaining notes are on the crystal's structure and ground state.", "In our tests on oxides, the gap in r²SCAN with a U missed measured ones by 0.5 eV on average, and was about as often too wide as too narrow.", "r²SCAN+U can choose the wrong magnetic order, or give one to a crystal that really has none."], "caution": "Some of these results are doubtful; see the notes after them.", "values": {"anisotropy_constant_MJ_per_m3": 0.033, "anisotropy_energy_meV_per_magnetic_atom": 0.029, "easy_axis": "c", "hard_axis": "b", "direction_is_clear_of_the_known_error": false, "spin_magnetisation_T": 0.25, "orbital_moments_μB": {"spins along c": {"Cr": -0.024, "V": -0.001}, "spins along [401]": {"Cr": -0.024, "V": -0.002}}}, "structure": {"cell": {"a": 8.411, "b": 4.868, "c": 6.865, "beta": 101.07}, "sites": [["Rb", "2e", 0, 0.3911, 0.25], ["Cr", "2b", 0.5, 0.5, 0], ["V", "4g", 0.3305, 0.0036, 0.1239], ["O", "2f", 0.5, 0.7144, 0.25], ["O", "4g", 0.1543, 0.1231, 0.6219], ["O", "4g", 0.2966, 0.3219, 0.0214], ["O", "4g", 0.3886, 0.1593, 0.3882]], "relaxed_in": "r²SCAN+U (U = 1 eV on Cr and 1 eV on V)", "starting_structure": "a calculated one from the Materials Project"}, "ground_state": {"method": "r²SCAN+U", "program": "dft", "energy_above_hull_meV_per_atom": 4, "magnetic_order": "ferromagnetic", "kind_of_order_is_decided_in_this_method": false}, "notes_on_the_results": {"notes": ["Spin–orbit coupling is added to the collinear state by second variation. In r²SCAN the spin moments within atomic spheres are Cr 2.34, V 0.07 μB. This calculation leaves out the U, so its moments and gap differ from the ground state's. Without spin–orbit coupling, and on a rough k-mesh, the gap is about 1.5 eV.", "The easiest direction comes out as c. Spins along [401] cost 0.0288 meV per magnetic atom more, and along b, the hardest, 0.0655. The barrier between the first two is K = 0.0335 MJ/m³. K is less than semilocal functionals usually miss by in an insulator, so which direction is easier isn't settled.", "In meV per magnetic atom, the energy along [401] less that along c is made of −0.0100 from spin–orbit coupling in second variation and +0.0388 from the dipolar fields between the atoms (without a sample's shape). Half the change in each element's spin–orbit energy is Rb +0.0000, Cr +0.0038, V −0.0104, O −0.0036. That splits what two elements cause together equally between them, and would add up to the first part if second order were exact.", "Orbital moments are means over a site's atoms, projected on orthogonalised (Löwdin) atomic orbitals, in second variation, and positive where parallel to the atom's spin.", "The anisotropy field 2|K|/M would be 0.332 T and the hardness 0.81, but no field, magnetic hardness or energy product is given as a value, since K's sign isn't settled.", "The dipolar part is summed over the spin density of the run without spin–orbit coupling. It leaves out each atom's field on itself, taking an atom to be all the points that lie nearest to it. With touching spheres as the atoms, it would be +0.0422 meV per magnetic atom, in place of +0.0388.", "In its projected form, r²SCAN sees the spin density only along the direction that is being tested, so a tilt of the spins away from that direction has no exchange field. Symmetry lets the spins cant when they lie along some of these directions. The projected form leaves out the energy of that canting, which can exceed the whole anisotropy, and reverse its sign. Second variation in the multicollinear form, which includes canting but can also give an ion a false anisotropy, above all one of spin ½, would make the whole energy along [401] less that along c +0.0282 meV per magnetic atom, in place of +0.0288.", "The finest k-mesh has 288 points, with a smearing of 0.05 eV. The directions are compared by their free energies at that smearing. The PAW data and the cutoff, of 594 eV, are the defaults of the DFT code.", "The remaining notes are on the crystal's structure and ground state.", "The magnetic order is undecided, since the lowest states are too close to rank with confidence."]}, "run_times": {"this_property": ["r²SCAN single point (22 atoms, 36 k-points, spin-polarised): 42 s on 4 vCPUs (Intel Xeon).", "NumPy and SciPy, dipolar sum over the spin density: 26 s on 4 vCPUs (Intel Xeon).", "r²SCAN single point with force-theorem magnetic anisotropy, continued from the converged state, 3 runs (22 atoms, 36 k-points, spin-polarised): from 1.8 min to 7.0 min (288-point k-mesh for the non-self-consistent bands) on 4 vCPUs (Intel Xeon), summing to 14 min.", "Together these used 59 vCPU-minutes."]}}